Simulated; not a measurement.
{"formula": "AgTi3Se6", "space_group": "R-3", "property": "Bader charges", "method": {"name": "r²SCAN, with Bader's analysis of the density", "program": "our DFT code", "known_error": "In our tests on over 100 crystals, our DFT code's and VASP's mean charges of an element differed by 0.01 e in the median, and by about 0.3 e at most, in perchlorates, where our DFT code's match a calculation with all the electrons."}, "notes": ["A Bader charge is not an oxidation state: in a salt it's usually smaller, and in an alloy it also counts how the atoms share the space.", "Our own script averages the atoms' charges, and gives any maximum of the density on a bond between two like atoms of a non-metal or metalloid to those atoms.", "Electrons between the atoms, as in an electride, count as an atom's unless the density has a maximum there."], "caution": "The crystal's structure or ground state is in some doubt; see the notes after the results.", "structure": {"cell": {"a": 6.228, "c": 19.935}, "sites": [["Ag", "3a", 0, 0, 0], ["Ti", "3b", 0, 0, 0.5], ["Ti", "6c", 0, 0, 0.1654], ["Se", "18f", 0.001, 0.3406, 0.9095]], "relaxed_in": "r²SCAN", "starting_structure": "a calculated one from the Open Quantum Materials Database"}, "values": {"mean_charges_e": {"Ag": 0.46, "Ti": 1.69, "Se": -0.92}, "mean_basin_volumes_Å3": {"Ag": 18.9, "Ti": 9.8, "Se": 29.2}}, "ground_state": {"method": "r²SCAN", "program": "our DFT code", "energy_above_hull_meV_per_atom": 21, "magnetic_order": "none", "kind_of_order_is_decided_in_this_method": false}, "notes_on_the_results": {"notes": ["The remaining notes are on the crystal's structure and ground state.", "The magnetic order is undecided, since the lowest states are too close to rank with confidence."]}, "run_times": {"this_property": ["Our DFT code, r²SCAN single point with Bader charges (10 atoms, 448 k-points): 16 s on 16 vCPUs (AMD EPYC)."]}}